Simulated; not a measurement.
{"formula": "Zn8Al", "space_group": "I4/mmm", "property": "electric field gradients and quadrupole couplings", "method": {"name": "r²SCAN", "program": "dft", "known_error": "In our tests on 74 crystals, 83 quadrupole couplings of various elements lay typically 10% from the measured ones, and within 25% four times in five, though small ones can be far off."}, "notes": ["The gradients are for atoms at rest. Vzz is the tensor's principal value of largest size. A coupling is the size of eQVzz/h, for the isotope's tabulated quadrupole moment Q (Stone, IAEA, INDC(NDS)-0833, 2021). A site's number counts its element's sites in the structure's order."], "caution": "Some of these results are doubtful; see the notes after them.", "structure": {"cell": {"a": 10.246, "c": 2.569}, "sites": [["Zn", "8h", 0.3317, 0.3317, 0], ["Zn", "8i", 0.3338, 0, 0], ["Al", "2a", 0, 0, 0]], "relaxed_in": "r²SCAN", "starting_structure": "a calculated one from the Alexandria database"}, "values": {"sites": {"Zn1": {"Vzz_1e21_V_per_m2": -4.73, "asymmetry": 0.17, "isotope": "67Zn", "quadrupole_coupling_size_MHz": 14.0, "highest_NQR_line_MHz": 4.16}, "Zn2": {"Vzz_1e21_V_per_m2": -5.31, "asymmetry": 0.01, "isotope": "67Zn", "quadrupole_coupling_size_MHz": 15.7, "highest_NQR_line_MHz": 4.7}, "Al": {"Vzz_1e21_V_per_m2": -2.78, "asymmetry": 0.0, "Vzz_axis": "along c (towards a neighbouring Al)", "isotope": "27Al", "quadrupole_coupling_size_MHz": 9.87, "highest_NQR_line_MHz": 2.96}}}, "ground_state": {"method": "r²SCAN", "program": "dft", "energy_above_hull_meV_per_atom": 46, "magnetic_order": "none"}, "notes_on_the_results": {"notes": ["By Löwdin's projections, Al's p orbital along the axis of Vzz holds 0.93 electrons, and the two across it 1.09 each on average. These counts move charge from anions to cations, so they compare only between sites with like neighbours, and to about 0.03 electron. In our tests an imbalance of under 0.2 electron followed the gradient poorly.", "At Zn1 and Zn2, a coarser mesh of k-points may change the gradient by up to a quarter, or by 0.04 × 10²¹ V/m² where it is small.", "The remaining notes are on the crystal's structure and ground state.", "Another structure of this formula, one from Alexandria in space group I4/mmm too but with its atoms arranged differently, lies 13 meV per atom below the crystal."]}, "run_times": {"this_property": ["r²SCAN single point with electric field gradients (9 atoms, 3,645 k-points): 15 s on 16 vCPUs (AMD EPYC).", "r²SCAN single point with electric field gradients (9 atoms, 1,500 k-points): 28 s on 4 vCPUs (AMD EPYC).", "r²SCAN single point (9 atoms, 625 k-points): 16 s on 4 vCPUs (Intel Xeon).", "Together these used 6.9 vCPU-minutes."]}}